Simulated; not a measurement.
{"formula": "AgZr2TeO8", "space_group": "C2/m", "property": "Bader charges", "method": {"name": "r²SCAN, with Bader's analysis of the density", "program": "our DFT code", "known_error": "In our tests on over 100 crystals, our DFT code's and VASP's mean charges of an element differed by 0.01 e in the median, and by about 0.3 e at most, in perchlorates, where our DFT code's match a calculation with all the electrons."}, "notes": ["Sites are numbered by element in the order of the structure's list, and are given only where an element's atoms differ by 0.05 e or more.", "A Bader charge is not an oxidation state: in a salt it's usually smaller, and in an alloy it also counts how the atoms share the space.", "Our own script averages the atoms' charges, and gives any maximum of the density on a bond between two like atoms of a non-metal or metalloid to those atoms.", "The values leave out spin–orbit coupling.", "The remaining notes are on the crystal's structure and ground state.", "r²SCAN can choose the wrong magnetic order, or give one to a crystal that really has none."], "caution": "The crystal's structure or ground state is in some doubt; see the notes after the results.", "structure": {"cell": {"a": 6.75, "b": 6.682, "c": 6.663, "beta": 91.51}, "sites": [["Ag", "2a", 0, 0, 0], ["Zr", "4i", 0.4961, 0, 0.2448], ["Te", "2c", 0, 0, 0.5], ["O", "4g", 0, 0.3131, 0], ["O", "4h", 0, 0.2904, 0.5], ["O", "4i", 0.1881, 0, 0.2861], ["O", "4i", 0.2029, 0, 0.7029]], "relaxed_in": "r²SCAN", "starting_structure": "a calculated one from the Alexandria database"}, "values": {"mean_charges_e": {"Ag": 1.1, "Zr": 2.71, "Te": 3.52, "O": -1.25}, "charges_of_unlike_sites_e": {"O1": -1.21, "O2": -1.32, "O3": -1.23, "O4": -1.26}, "mean_basin_volumes_Å3": {"Ag": 14.7, "Zr": 10.4, "Te": 8.3, "O": 13.3}}, "ground_state": {"method": "r²SCAN", "program": "our DFT code", "energy_above_hull_meV_per_atom": 38, "magnetic_order": "antiferromagnetic"}, "notes_on_the_results": {"notes": ["The remaining notes are on the crystal's structure and ground state.", "Without a U, the gap in r²SCAN of a compound with moments on an open d shell can be several times too narrow."]}, "run_times": {"this_property": ["Our DFT code, r²SCAN single point with Bader charges (24 atoms, 128 k-points, spin-polarised): 43 s on 16 vCPUs (AMD EPYC)."]}}